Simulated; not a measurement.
{"formula": "Rb2S2", "space_group": "P-62m", "property": "infrared spectrum", "method": {"name": "r²SCAN+rVV10, from the harmonic vibrations at Γ and the Born charges, with the response to a field in r²SCAN", "program": "dft", "known_error": "In our tests of r²SCAN on 200 measured infrared and Raman lines of 41 crystals, half of the frequencies were within 1.6% and nine in ten within 7%, soft ones worst, but no intensity was compared with a measurement."}, "notes": ["By symmetry, the optical modes are 4A1′ + 5E″, seen in Raman spectra alone; 3A2″, seen in infrared spectra alone; 6E′, seen in both Raman and infrared spectra; and A1″ + 3A2′, seen in neither.", "Only a few kinds of bond are examined in naming a mode's motion, so it may also stretch others.", "The lines are at their harmonic, transverse frequencies. Stability away from Γ wasn't calculated. Intensities are areas, averaged over directions and for a mole of the formula as it's written. A relative one has the largest as 100, and is null where symmetry forbids the line. Brackets give the direction of the field that is absorbed. Only the main shares of the kinetic energy are given.", "The remaining notes are on the crystal's structure and ground state.", "The gap in r²SCAN+rVV10 is typically 20 to 30% too narrow, by our tests."], "values": {"infrared_active_lines": 9, "strongest_line_cm-1": 151, "its_intensity_km_per_mol": 133, "total_intensity_km_per_mol": 308, "highest_polar_longitudinal_frequency_cm-1": 192, "lines": [{"frequency_cm-1": 52, "symmetry": "E″", "relative_intensity": null, "raman_active": true, "kinetic_energy": "Rb 84%, S 16%"}, {"frequency_cm-1": 61, "symmetry": "E″", "relative_intensity": null, "raman_active": true, "kinetic_energy": "Rb 95%"}, {"frequency_cm-1": 74, "symmetry": "E′ (⊥ c)", "relative_intensity": 1, "raman_active": true, "kinetic_energy": "Rb 95%"}, {"frequency_cm-1": 74, "symmetry": "A2′", "relative_intensity": null, "raman_active": false, "kinetic_energy": "Rb 100%"}, {"frequency_cm-1": 76, "symmetry": "A1′", "relative_intensity": null, "raman_active": true, "kinetic_energy": "Rb 100%"}, {"frequency_cm-1": 77, "symmetry": "E′ (⊥ c)", "relative_intensity": 0, "raman_active": true, "kinetic_energy": "Rb 82%, S 18%"}, {"frequency_cm-1": 80, "symmetry": "A2″ (∥ c)", "relative_intensity": 0, "raman_active": false, "kinetic_energy": "Rb 80%, S 20%"}, {"frequency_cm-1": 82, "symmetry": "E′ (⊥ c)", "relative_intensity": 4, "raman_active": true, "kinetic_energy": "Rb 95%"}, {"frequency_cm-1": 90, "symmetry": "A1″", "relative_intensity": null, "raman_active": false, "kinetic_energy": "S 100%", "motion": "shifts S₂ groups"}, {"frequency_cm-1": 98, "symmetry": "A2″ (∥ c)", "relative_intensity": 26, "raman_active": false, "kinetic_energy": "S 78%, Rb 22%", "motion": "shifts S₂ groups"}, {"frequency_cm-1": 104, "symmetry": "A2′", "relative_intensity": null, "raman_active": false, "kinetic_energy": "Rb 100%"}, {"frequency_cm-1": 104, "symmetry": "A1′", "relative_intensity": null, "raman_active": true, "kinetic_energy": "Rb 100%"}, {"frequency_cm-1": 115, "symmetry": "A2″ (∥ c)", "relative_intensity": 45, "raman_active": false, "kinetic_energy": "S 75%, Rb 25%", "motion": "shifts S₂ groups"}, {"frequency_cm-1": 122, "symmetry": "E″", "relative_intensity": null, "raman_active": true, "kinetic_energy": "S 92%", "motion": "turns S₂ groups"}, {"frequency_cm-1": 144, "symmetry": "E′ (⊥ c)", "relative_intensity": 37, "raman_active": true, "kinetic_energy": "S 88%", "motion": "shifts S₂ groups"}, {"frequency_cm-1": 145, "symmetry": "E″", "relative_intensity": null, "raman_active": true, "kinetic_energy": "S 96%", "motion": "turns S₂ groups"}, {"frequency_cm-1": 151, "symmetry": "E″", "relative_intensity": null, "raman_active": true, "kinetic_energy": "S 91%", "motion": "turns S₂ groups"}, {"frequency_cm-1": 151, "symmetry": "E′ (⊥ c)", "relative_intensity": 100, "raman_active": true, "kinetic_energy": "S 78%, Rb 22%", "motion": "shifts S₂ groups"}, {"frequency_cm-1": 156, "symmetry": "E′ (⊥ c)", "relative_intensity": 19, "raman_active": true, "kinetic_energy": "S 78%, Rb 22%", "motion": "shifts S₂ groups"}, {"frequency_cm-1": 460, "symmetry": "A2′", "relative_intensity": null, "raman_active": false, "kinetic_energy": "S 100%", "motion": "stretches S–S"}, {"frequency_cm-1": 461, "symmetry": "A1′", "relative_intensity": null, "raman_active": true, "kinetic_energy": "S 100%", "motion": "stretches S–S"}, {"frequency_cm-1": 484, "symmetry": "A1′", "relative_intensity": null, "raman_active": true, "kinetic_energy": "S 100%", "motion": "stretches S–S"}]}, "structure": {"cell": {"a": 8.855, "c": 5.981}, "sites": [["Rb", "3f", 0.3054, 0, 0], ["Rb", "3g", 0.6408, 0, 0.5], ["S", "2e", 0, 0, 0.3228], ["S", "4h", "1/3", "2/3", 0.1786]], "relaxed_in": "r²SCAN+rVV10", "starting_structure": "a calculated one from the Materials Project"}, "ground_state": {"method": "r²SCAN+rVV10", "program": "dft", "energy_above_hull_meV_per_atom": 0, "magnetic_order": "none"}, "notes_on_the_results": {"notes": ["The Born charges, as means over directions and each element's atoms, are 1.11 for Rb and −1.11 for S."]}, "run_times": {"this_property": ["r²SCAN+rVV10 finite-difference Γ-point phonons with their ground state (12 atoms, 45 k-points): 97 s on 4 vCPUs (Intel Xeon 6975P-C).", "r²SCAN DFPT permittivity and Born charges with their ground state (12 atoms, 45 k-points, further k-points of its own for the field's response): 17 s on 16 vCPUs (AMD EPYC).", "Together these used 11 vCPU-minutes."]}}